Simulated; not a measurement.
{"formula": "C2H14N6O6P2Zn", "space_group": "Fdd2", "property": "electric field gradients and quadrupole couplings", "method": {"name": "r²SCAN+rVV10", "program": "dft", "known_error": "In our tests on 74 crystals, 83 quadrupole couplings of various elements lay typically 10% from the measured ones, and within 25% four times in five, though small ones can be far off."}, "notes": ["The gradients are for atoms at rest. Vzz is the tensor's principal value of largest size. A coupling is the size of eQVzz/h, for the isotope's tabulated quadrupole moment Q (Stone, IAEA, INDC(NDS)-0833, 2021). A site's number counts its element's sites in the structure's order.", "Our tests had no ²H, and no ¹⁴N in a molecule. Where water or a CH₃, NH₃ or NH₄ group turns, a measured coupling is an average, and can be far smaller.", "The remaining notes are on the crystal's structure and ground state.", "The gap in r²SCAN+rVV10 is typically 20 to 30% too narrow, by our tests."], "caution": "Some of these results are doubtful; see the notes after them.", "values": {"sites": {"Zn": {"Vzz_1e21_V_per_m2": 2.95, "asymmetry": 0.89, "isotope": "67Zn", "quadrupole_coupling_size_MHz": 8.7, "highest_NQR_line_MHz": 2.34}, "C": {"Vzz_1e21_V_per_m2": 2.84, "asymmetry": 0.05}, "P": {"Vzz_1e21_V_per_m2": -2.02, "asymmetry": 0.77}, "O1": {"Vzz_1e21_V_per_m2": 8.29, "asymmetry": 0.39, "isotope": "17O", "quadrupole_coupling_size_MHz": 5.13, "highest_NQR_line_MHz": 1.5}, "O2": {"Vzz_1e21_V_per_m2": 7.02, "asymmetry": 0.23, "isotope": "17O", "quadrupole_coupling_size_MHz": 4.35, "highest_NQR_line_MHz": 1.29}, "O3": {"Vzz_1e21_V_per_m2": 8.54, "asymmetry": 0.57, "isotope": "17O", "quadrupole_coupling_size_MHz": 5.28, "highest_NQR_line_MHz": 1.5}, "N1": {"Vzz_1e21_V_per_m2": -8.43, "asymmetry": 0.31, "Vzz_axis": "at 85° to the line to its nearest atom, an H", "isotope": "14N", "quadrupole_coupling_size_MHz": 4.17, "highest_NQR_line_MHz": 3.45}, "N2": {"Vzz_1e21_V_per_m2": -8.17, "asymmetry": 0.37, "Vzz_axis": "at 90° to the line to its nearest atom, an H", "isotope": "14N", "quadrupole_coupling_size_MHz": 4.04, "highest_NQR_line_MHz": 3.4}, "N3": {"Vzz_1e21_V_per_m2": -7.9, "asymmetry": 0.39, "Vzz_axis": "at 85° to the line to its nearest atom, an H", "isotope": "14N", "quadrupole_coupling_size_MHz": 3.9, "highest_NQR_line_MHz": 3.31}, "H1": {"Vzz_1e21_V_per_m2": 3.14, "asymmetry": 0.22, "isotope": "2H", "quadrupole_coupling_size_MHz": 0.217, "highest_NQR_line_MHz": 0.175}, "H2": {"Vzz_1e21_V_per_m2": 3.37, "asymmetry": 0.2, "isotope": "2H", "quadrupole_coupling_size_MHz": 0.233, "highest_NQR_line_MHz": 0.186}, "H3": {"Vzz_1e21_V_per_m2": 1.63, "asymmetry": 0.01, "isotope": "2H", "quadrupole_coupling_size_MHz": 0.113, "highest_NQR_line_MHz": 0.085}, "H4": {"Vzz_1e21_V_per_m2": 3.47, "asymmetry": 0.19, "isotope": "2H", "quadrupole_coupling_size_MHz": 0.239, "highest_NQR_line_MHz": 0.191}, "H5": {"Vzz_1e21_V_per_m2": 3.13, "asymmetry": 0.21, "isotope": "2H", "quadrupole_coupling_size_MHz": 0.216, "highest_NQR_line_MHz": 0.173}, "H6": {"Vzz_1e21_V_per_m2": 3.23, "asymmetry": 0.2, "isotope": "2H", "quadrupole_coupling_size_MHz": 0.223, "highest_NQR_line_MHz": 0.179}, "H7": {"Vzz_1e21_V_per_m2": 3.37, "asymmetry": 0.19, "isotope": "2H", "quadrupole_coupling_size_MHz": 0.233, "highest_NQR_line_MHz": 0.186}}}, "structure": {"cell": {"a": 11.465, "b": 14.993, "c": 14.33}, "sites": [["Zn", "8a", 0, 0, 0.0002], ["C", "16b", 0.1174, 0.1129, 0.5571], ["P", "16b", 0.1224, 0.1708, 0.0774], ["O", "16b", 0.0443, 0.0888, 0.0912], ["O", "16b", 0.0965, 0.224, 0.9908], ["O", "16b", 0.1184, 0.2281, 0.1672], ["N", "16b", 0.0365, 0.1142, 0.6238], ["N", "16b", 0.0553, 0.2968, 0.8068], ["N", "16b", 0.1202, 0.1762, 0.4923], ["H", "16b", -0.0042, 0.291, 0.7546], ["H", "16b", 0.0196, 0.3339, 0.1306], ["H", "16b", 0.012, 0.3889, 0.3219], ["H", "16b", 0.0435, 0.0691, 0.6759], ["H", "16b", 0.052, 0.2196, 0.4883], ["H", "16b", 0.0703, 0.423, 0.6899], ["H", "16b", 0.059, 0.2519, 0.8595]], "relaxed_in": "r²SCAN+rVV10", "starting_structure": "a measured one from the Crystallography Open Database"}, "ground_state": {"method": "r²SCAN+rVV10", "program": "dft", "energy_above_hull_meV_per_atom": 67, "magnetic_order": "none"}, "notes_on_the_results": {"notes": ["By Löwdin's projections, N1's p orbital along the axis of Vzz holds 1.69 electrons, and the two across it 1.28 each on average; N2's p orbital along the axis of Vzz holds 1.69 electrons, and the two across it 1.29 each on average; N3's p orbital along the axis of Vzz holds 1.68 electrons, and the two across it 1.29 each on average. These counts move charge from anions to cations, so they compare only between sites with like neighbours, and to about 0.03 electron. In our tests such counts followed large changes of a gradient, but not always those of about 10%.", "Where the asymmetry is near 1, Vzz's sign and axis say little."]}, "run_times": {"this_property": ["r²SCAN+rVV10 single point with electric field gradients (62 atoms, 4×4×4 k-mesh): 27 s on 16 vCPUs (AMD EPYC).", "r²SCAN+rVV10 single point (62 atoms, 4×4×4 k-mesh): 43 s on 16 vCPUs (AMD EPYC).", "Together these used 19 vCPU-minutes."]}}